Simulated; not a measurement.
{"material": "amorphous Ge₂₂Te₆₃Se₁₅", "family": "infrared chalcogenide glasses", "design": {"base": "Te", "second": "Ge", "second_percent": 22, "third": "Se", "third_percent": 15, "fourth": null, "fourth_percent": 0}, "nominal_atomic_percent": {"Ge": 22.0, "Se": 15.0, "Te": 63.0}, "method": "One cell of this glass, which learned potentials quenched from the melt and DFT then relaxed. One cell's values scatter about the glass's. The melts were cooled under a load, which was chosen to bring six trial glasses near their measured densities. So fast a quench leaves more disorder than a real glass has, and the composition may really crystallise or unmix. VASP then calculated the cells in r²SCAN+rVV10 at one k-point, without spin. A cell counts as relaxed if no force is over 0.15 eV/Å. A learned potential proposes how the ions follow a strain or a field, and directions in which it slides are pinned. That can leave one cell's modulus a fifth too high. The moduli are Voigt's averages, an upper bound. Neighbours are counted within 0.4 Å of the sum of their covalent radii but not across four-membered rings, and their means are over the atoms. The mean bond length averages each kind of bond's median. The formation energy is from the elements' crystals and molecules, whose runs had their own cutoff and k-meshes, with no correction. The electrons' responses are plain r²SCAN's. The spectrum is of independent electrons on a finer mesh, with the empty bands raised by HSE06's shift. Tauc's line is fitted where α is 100,000 to 400,000 per cm. The index is at 1550 nm, from that spectrum alone. The index leaves out the defects' absorption, below the Tauc gap or under 0.25 eV in r²SCAN. A nearly gapless cell's index can be a fifth from the others'.", "check_against_measurements": {"summary": "Against measurements on chalcogenide films and glasses, this method's mean error, and its root-mean-square error in a change, were: density 3% low and 4% (32 cases, and 1 with no value); Young's modulus 14% low and 20% (32 cases); index 7% high and 11% (18 cases); dielectric constant κ 4% high and 24% (8 cases, and 2 with no value); Tauc gap 22% low and 29% (27 cases). Over amorphous materials of all sorts, they were 1% high and 2% for 50 bond lengths, and 1% high and 13% for 53 coordination numbers. Between like materials the Tauc gap did no better than predicting no change. There were too few cases to judge dielectric constant κ. No formation energy or thermal conductivity was compared.", "properties": {"density": {"bar": "met", "least_change_taken_as_resolved": "10%"}, "Young's modulus": {"bar": "missed, with an error in a change of 20%, against a bar of 13% and 44% for predicting no change", "least_change_taken_as_resolved": "22%"}, "refractive index": {"bar": "missed, with an error in a change of 11%, against a bar of 3.5% and 22% for predicting no change", "least_change_taken_as_resolved": "13%"}, "mean bond length": {"bar": "missed, with an error in a change of 2.7% among films, against a bar of 2% and 22% for predicting no change", "least_change_taken_as_resolved": "4%"}, "mean coordination number": {"bar": "missed, with an error in a change of 13% (15% among films), against a bar of 10% and 69% for predicting no change", "least_change_taken_as_resolved": "17%"}}, "failed": {"Tauc gap, between like materials": "an error in a change of 29%, against a bar of 9% and 24% for predicting no change"}}, "doubts": ["Its gap in r²SCAN is under 0.25 eV on the spectrum's finer mesh, and defect levels often inflate such a cell's ε∞, which here is 14.3."], "atoms_in_the_cell": {"Ge": 22, "Se": 15, "Te": 63}, "density_g_per_cm3": 5.239, "youngs_modulus_gpa": 19.138, "mean_coordination": 2.52, "mean_bond_length_angstrom": 2.635, "formation_energy_ev_per_atom": 0.022, "static_dielectric_constant": 25.024, "refractive_index": 4.094, "tauc_gap_ev": 0.738, "bulk_modulus_gpa": 15.431, "shear_modulus_gpa": 7.399, "electronic_dielectric_constant": 14.328, "hse06_gap_between_levels_at_gamma_ev": 0.502, "failures": [], "structure_from_the_learned_potential": {"cubic_cell_side_angstrom": 14.995, "positions_angstrom": {"Ge": [[2.628, 5.241, 10.204], [11.375, 3.674, 11.808], [9.734, 10.202, 0.501], [2.69, 3.911, 0.939], [14.35, 4.84, 8.113], [12.804, 11.013, 8.613], [6.83, 10.439, 5.675], [9.771, 3.478, 0.555], [14.17, 6.293, 2.026], [11.879, 12.851, 2.816], [13.075, 3.56, 5.03], [9.886, 0.006, 5.487], [11.464, 7.98, 10.302], [10.857, 11.079, 12.095], [9.944, 14.0, 14.393], [0.175, 6.832, 5.821], [0.722, 10.557, 5.566], [7.143, 8.843, 8.759], [9.351, 9.435, 7.738], [12.105, 1.823, 8.128], [10.745, 6.849, 0.853], [5.487, 4.988, 9.046]], "Se": [[9.604, 9.061, 11.307], [3.577, 6.15, 8.209], [5.522, 8.951, 7.037], [10.274, 8.702, 2.275], [10.908, 7.662, 8.0], [4.504, 3.962, 10.964], [8.927, 12.446, 12.754], [0.517, 4.433, 5.994], [8.969, 9.376, 5.396], [12.956, 6.889, 0.076], [14.664, 7.179, 8.135], [11.681, 10.13, 14.156], [11.613, 2.932, 14.092], [10.577, 4.962, 2.292], [5.809, 10.58, 3.579]], "Te": [[1.539, 2.639, 2.897], [0.146, 1.627, 13.966], [2.027, 13.941, 11.128], [13.22, 10.018, 6.234], [6.071, 11.96, 14.486], [13.985, 3.632, 2.198], [10.26, 11.719, 8.578], [4.571, 1.73, 3.311], [6.472, 7.987, 3.312], [1.811, 14.567, 4.952], [7.445, 4.902, 3.68], [4.936, 0.393, 8.281], [7.406, 9.449, 14.352], [6.857, 12.778, 6.847], [3.318, 1.686, 6.019], [0.605, 12.739, 14.613], [3.834, 13.706, 3.293], [11.904, 13.459, 11.177], [0.69, 11.798, 3.215], [3.099, 6.211, 2.237], [6.746, 3.325, 7.476], [1.757, 6.963, 11.936], [8.937, 3.543, 10.93], [2.347, 0.906, 9.271], [5.398, 7.679, 0.858], [2.574, 10.609, 12.739], [7.585, 4.634, 14.764], [0.536, 3.627, 10.087], [6.573, 10.435, 10.752], [13.3, 10.668, 2.443], [4.799, 2.53, 0.416], [1.288, 4.145, 13.753], [2.15, 8.377, 5.219], [13.87, 1.214, 6.333], [8.128, 5.465, 6.341], [12.935, 13.934, 14.329], [11.425, 12.917, 5.349], [4.169, 14.769, 12.707], [8.859, 0.923, 11.646], [12.64, 5.975, 11.458], [13.091, 7.183, 4.265], [13.511, 9.549, 10.666], [2.187, 0.004, 0.06], [2.285, 9.957, 9.323], [4.152, 8.447, 11.937], [9.093, 1.374, 1.904], [1.724, 12.03, 7.492], [9.211, 6.63, 13.741], [4.594, 11.806, 9.451], [3.566, 11.161, 0.315], [10.36, 2.287, 4.358], [7.42, 14.482, 4.761], [14.053, 13.181, 9.342], [9.788, 0.65, 8.015], [11.781, 4.392, 7.778], [9.406, 12.542, 1.721], [1.08, 7.69, 0.93], [12.783, 1.618, 10.693], [13.067, 14.956, 1.915], [7.667, 0.609, 14.195], [7.32, 6.594, 10.057], [4.78, 4.518, 4.208], [6.067, 14.1, 10.577]]}}, "structure_relaxed_by_dft": {"cubic_cell_side_angstrom": 15.081, "positions_angstrom": {"Ge": [[2.576, 5.237, 10.064], [11.408, 3.734, 11.848], [9.784, 10.245, 0.516], [2.846, 3.87, 0.902], [14.414, 4.876, 8.044], [12.852, 11.04, 8.655], [6.677, 10.5, 5.804], [9.869, 3.499, 0.516], [14.285, 6.304, 1.994], [11.918, 12.901, 2.863], [13.212, 3.615, 4.896], [9.833, 15.052, 5.468], [11.483, 8.033, 10.342], [10.858, 11.212, 12.224], [10.052, 14.126, 14.484], [0.178, 6.916, 5.79], [0.623, 10.674, 5.645], [7.13, 8.904, 8.887], [9.304, 9.519, 7.794], [12.162, 1.857, 8.086], [10.853, 6.89, 0.847], [5.527, 5.005, 9.077]], "Se": [[9.672, 9.249, 11.322], [3.655, 6.131, 8.112], [5.464, 8.972, 7.214], [10.31, 8.728, 2.278], [10.872, 7.735, 8.04], [4.439, 3.997, 10.939], [8.967, 12.567, 12.859], [0.513, 4.499, 5.917], [8.853, 9.491, 5.448], [13.07, 7.011, 0.069], [14.778, 7.225, 8.105], [11.732, 10.197, 14.225], [11.717, 2.961, 14.113], [10.746, 4.975, 2.248], [5.471, 10.571, 3.78]], "Te": [[1.673, 2.739, 2.951], [0.209, 1.536, 13.949], [2.13, 13.896, 11.363], [13.229, 10.042, 6.259], [6.05, 12.031, 14.407], [14.228, 3.644, 2.007], [10.308, 11.798, 8.572], [4.67, 1.905, 3.481], [6.453, 8.106, 3.335], [1.874, 14.796, 5.155], [7.561, 4.981, 3.82], [4.961, 0.574, 8.369], [7.496, 9.543, 14.438], [6.568, 12.858, 6.927], [3.318, 1.866, 6.226], [0.715, 12.746, 14.878], [3.716, 13.91, 3.309], [11.973, 13.473, 11.231], [0.638, 11.962, 3.322], [3.19, 6.262, 2.125], [6.891, 3.296, 7.631], [1.634, 6.927, 11.775], [8.992, 3.482, 10.947], [2.361, 0.785, 9.494], [5.416, 7.726, 0.855], [2.588, 10.538, 12.755], [7.686, 4.727, 14.881], [0.528, 3.593, 9.963], [6.518, 10.413, 10.947], [13.414, 10.785, 2.424], [5.072, 2.569, 0.664], [1.539, 4.012, 13.738], [2.106, 8.524, 5.182], [13.953, 1.249, 6.287], [8.31, 5.434, 6.508], [13.235, 13.976, 14.502], [11.414, 12.967, 5.396], [4.298, 14.774, 12.89], [9.069, 0.871, 11.727], [12.702, 5.992, 11.444], [13.153, 7.173, 4.247], [13.576, 9.521, 10.664], [2.161, 0.007, 0.304], [2.247, 9.951, 9.369], [4.101, 8.33, 11.916], [9.135, 1.401, 1.887], [1.628, 12.051, 7.652], [9.379, 6.638, 13.791], [4.633, 11.953, 9.695], [3.633, 11.098, 0.255], [10.437, 2.234, 4.301], [7.35, 14.506, 4.804], [14.196, 13.143, 9.431], [9.831, 0.652, 7.985], [11.851, 4.429, 7.63], [9.461, 12.572, 1.715], [1.123, 7.669, 0.843], [12.813, 1.727, 10.693], [13.052, 15.043, 1.975], [7.765, 0.612, 14.198], [7.337, 6.617, 10.133], [4.915, 4.649, 4.383], [6.145, 14.242, 10.683]]}}, "run_times": ["melt and quench on a learned NEP in LAMMPS, and an anneal on PET-MAD-S 1.6, 6 runs (100 atoms): 629 to 1,076 s each on 4 vCPUs (AMD EPYC, Intel Xeon).", "r²SCAN+rVV10 relaxation in VASP, 6 runs (100 atoms): 776 to 4,186 s each on 16 vCPUs (AMD EPYC, Intel Xeon).", "r²SCAN response to a field in VASP, 3 runs (100 atoms): 2,755 to 3,940 s each on 16 vCPUs (AMD EPYC).", "r²SCAN+rVV10 force constants in VASP, 3 runs (100 atoms): 751 to 841 s each on 16 vCPUs (AMD EPYC).", "r²SCAN+rVV10 elastic constants in VASP, 6 runs (100 atoms): 1,224 to 1,785 s each on 16 vCPUs (AMD EPYC).", "HSE06 levels in VASP, 4 runs (100 atoms): 181 to 327 s each on 16 vCPUs (AMD EPYC).", "r²SCAN optical spectrum in VASP, 4 runs (100 atoms): 449 to 1,029 s each on 16 vCPUs (AMD EPYC, Intel Xeon).", "r²SCAN response to a field in VASP, with no result: 4,227 s on 16 vCPUs (Intel Xeon)."]}